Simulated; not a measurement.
{"property": "XPS core-level shifts at a defect", "host": "wurtzite GaN", "formula": "GaN", "space_group": "P6_3mc", "defect": "an interstitial F next to an interstitial H", "symbol": "F_i–H_i(0)", "charge": 0, "series": ["Core-level shifts of F in wurtzite GaN", "Core-level shifts of the host's atoms around an interstitial guest next to an interstitial H in wurtzite GaN"], "method": "Every value is calculated by DFT, and not measured, in the plane-wave PAW program VASP 6.6.1. The cell has 156 sites, on a lattice from r²SCAN in our DFT code, with one mean-value k-point, a cutoff of 410 eV, a finer grid for the density than usual and the PAW files F, Ga_d_GW, H and N. The start is the lowest state of this charge in an earlier search of many sites, shapes and spins, in r²SCAN and HSE06. Its relaxation is in the meta-GGA r²SCAN, as a closed shell. That state's bonds, charges and core levels are used to choose at most three atoms, within 5.5 Å of the defect. On that structure, r²SCAN, the screened hybrid HSE06 and the GGA PBEsol give each one's binding energy as the difference of two total energies (ΔSCF), without and with a whole core hole. Its electron leaves the cell, the valence electrons relax, and the atoms and the other core electrons are held. The hole has no spin, and there is no spin–orbit coupling. Such an energy holds a constant of the PAW file, so only its shift is given, from a reference in the same supercell. Our own code aligns each cell with the perfect one by its far atoms' core levels, and takes out the potential of a charged defect's images, as Kumagai and Oba's point charges (Phys. Rev. B 89, 195205) in the crystal's calculated static permittivity. Bader charges are from critic2, with the smooth valence density summed in the whole density's basins, so they can differ from all-electron ones. The warm-ups start from neutral atoms' density, which in a charged cell draws a harmless warning from VASP's mixer (BRMIX).", "definitions": "A positive shift is to a higher binding energy. It's that between two peaks of one sample, with one Fermi level, in the limit of few defects. A defect that moves the Fermi level also moves all the peaks together, which isn't counted. A charged defect's own potential is counted, with no screening by free carriers or by a nearby defect of the other sign. The initial-state part is from the Kohn–Sham core level in the ground state, and the screening part is the rest, which is negative where the electrons screen the hole better than at the reference. The final state is the one that an SCF with a closed shell reached, and there are no satellites, widths or intensities. Few atoms lie beside a dilute defect, so a shift doesn't show that its peak could be seen. A small v is a vacancy.", "lab_check": "This method missed its lab check, whose mark was a mean miss of 25%. On 36 shifts of a host's atom with one or two known bonds changed, r²SCAN's mean miss was 0.63 eV, or 56% of the measured shifts' mean size (59% in HSE06 and 52% in PBEsol). Of the 34 that were measured at 0.3 eV or more, it gave 33 the right sign and 1 almost no shift, but it gave the smaller shift of Si–H in silicon the wrong sign. All are lines of O, C, Si, Ge or As, so no metal's line was checked, and none was measured at a lone defect in a bulk crystal. They are of the same bond at a surface, at an interface or in a film, where its strain, screening and charge differ. Our shift was too large in 13 of the 14 where our defect was charged (mostly O–H), and too small in 15 of the 22 where it was neutral. On 6 shifts between two forms of a guest, mostly in heavily doped or implanted samples, r²SCAN's mean miss was 2.55 eV (89%), with every sign right. Most of that miss is from two shifts in SiO₂ between forms of opposite charge, which it made about 2.5 times too large.", "known_error": "In our tests in r²SCAN, a cell about twice as large moved 35 shifts at 16 charged defects by a mean 0.02 eV (1.5% of their mean size) and at most 0.08, and 12 shifts at 6 neutral ones by a mean 0.04 eV (6%) and at most 0.15, at a deep defect in silicon. A cutoff of 600 eV with harder PAW files for the light elements moved 20 shifts by a mean 0.01 eV (0.7%). Like atoms' core levels in the perfect cells differ by up to 0.04 eV, and mostly by under 0.01, so a shift of under 0.1 eV means little. Searching 61 defects again, with three times the random moves, found a lower state at 7 of their 183 stable charges (4%).", "notes": ["H has no core level."], "lines": [{"line": "F 1s", "atom": "F1", "which": "the defect's own F", "neighbours_in_r²SCAN": "3 Ga at 1.94 to 2.15 Å and 5 N at 2.31 to 2.43 Å", "Bader_charge_in_r²SCAN_e": -0.84, "against": "the line of F_N(+2) in the same crystal", "shift_eV": {"r²SCAN": -3.0, "HSE06": -3.09, "PBEsol": -2.8}, "agreement_between_methods": "The three methods agree on the sign. They span 0.29 eV, or 10% of their mean size.", "parts_in_r²SCAN_eV": {"initial_state": -3.44, "screening": 0.44}, "alignment_and_images_included_in_r²SCAN_eV": -0.61, "reference_sites_in_r²SCAN": [{"neighbours": "4 Ga at 2.19 to 2.28 Å", "Bader_charge_e": -0.83}]}, {"line": "Ga 2p", "atom": "Ga4", "which": "the Ga whose bonds the defect changes most, or one of several such, which is on or near a site of its own, 1.9 Å from the nearest part of the defect", "neighbours_in_r²SCAN": "3 N at 1.91 to 1.93 Å and 1 F at 1.94 Å", "Bader_charge_in_r²SCAN_e": 1.64, "against": "the line of Ga in the perfect crystal", "shift_eV": {"r²SCAN": 0.64, "HSE06": 0.66, "PBEsol": 0.57}, "agreement_between_methods": "The three methods agree on the sign. They span 0.09 eV, or 14% of their mean size.", "parts_in_r²SCAN_eV": {"initial_state": 0.6, "screening": 0.04}, "alignment_and_images_included_in_r²SCAN_eV": 0.05, "reference_sites_in_r²SCAN": [{"neighbours": "4 N at 1.95 Å", "Bader_charge_e": 1.61}]}, {"line": "N 1s", "atom": "N3", "which": "an N that is bonded to H, and is on or near a site of its own, 1.0 Å from the nearest part of the defect", "neighbours_in_r²SCAN": "1 H at 1.01 Å, 3 Ga at 1.89 to 1.97 Å and 1 F at 2.31 Å", "Bader_charge_in_r²SCAN_e": -1.44, "against": "the line of N in the perfect crystal", "shift_eV": {"r²SCAN": 0.51, "HSE06": 0.49, "PBEsol": 0.4}, "agreement_between_methods": "The three methods agree on the sign. They span 0.11 eV, or 24% of their mean size.", "parts_in_r²SCAN_eV": {"initial_state": 0.03, "screening": 0.48}, "alignment_and_images_included_in_r²SCAN_eV": 0.05, "reference_sites_in_r²SCAN": [{"neighbours": "4 Ga at 1.95 Å", "Bader_charge_e": -1.61}]}], "structure_in_r²SCAN": {"shape": "One F lies between the sites, with 1 H at 1.90 Å, 3 Ga at 1.94 to 2.15 Å and 5 N at 2.31 to 2.43 Å. One H lies between the sites, with 1 N at 1.01 Å. Those two atoms are 1.90 Å apart. Of the host's other atoms, these have drawn apart: N–Ga from 1.95 to 3.02 Å.", "largest_force_eV_per_Å": 0.03, "triplet_above_the_closed_shell_at_this_structure_and_k_point_eV": 3.15, "nearest_and_most_shifted_atoms": {"columns": "atom, x, y and z (Å from the defect's middle), Bader charge (e), and initial-state shift (eV; F 1s, Ga 2p and N 1s) from its own site in the perfect crystal, or for one of the defect's own atoms from its reference", "rows": ["F1 -0.775 0.453 -0.306 -0.84 -3.44", "H2 0.775 -0.452 0.307 +0.32 –", "N3 0.654 -0.375 1.306 -1.44 +0.03", "Ga4 0.399 -0.223 -1.697 +1.64 +0.60", "Ga5 -2.632 -0.294 -1.083 +1.68 -0.12", "Ga6 -1.055 2.436 -1.079 +1.68 -0.13", "Ga7 2.264 -1.300 1.680 +1.62 -0.02", "Ga8 -1.109 -1.219 1.567 +1.64 +0.08", "Ga9 0.508 1.575 1.567 +1.64 +0.08", "N10 -2.719 -0.327 0.907 -1.58 -0.19", "N11 -1.068 2.526 0.908 -1.58 -0.19", "N12 -1.156 -1.317 -1.926 -1.61 -0.29", "N13 0.569 1.671 -1.922 -1.61 -0.28", "N14 2.067 -1.186 -1.737 -1.60 +0.38", "N15 -2.673 1.554 -1.760 -1.61 -0.20", "Ga16 -2.653 1.539 1.501 +1.61 -0.02", "N17 0.506 -0.284 -4.315 -1.64 +0.22", "Ga18 2.131 -1.224 -3.732 +1.60 +0.24"]}, "references": {"F_N(+2)": "One F lies on a 4-fold site of N, with 4 Ga at 2.19 to 2.28 Å."}, "primitive_cell_Å": ["3.1839 0.0000 0.0000", "-1.5920 2.7574 0.0000", "0.0000 0.0000 5.1846"], "supercell_matrix": [[3, -1, 1], [-2, -3, 2], [1, -2, -2]], "nearest_image_Å": 12.6}, "run_times": ["r²SCAN relaxation in VASP, with core levels and a triplet's single point, 2 runs (156 to 158 atoms): 1,129 to 1,395 s each on 16 vCPUs (AMD EPYC).", "r²SCAN relaxation of the perfect cell in VASP, with core levels (156 atoms): 701 s on 16 vCPUs (AMD EPYC).", "r²SCAN single point in VASP, and its Bader charges in critic2, 3 runs (156 to 158 atoms): 537 to 791 s each on 16 vCPUs (AMD EPYC).", "r²SCAN single points without a core hole and with each, in VASP, from a semilocal warm-up, 4 runs (156 to 158 atoms): 970 to 1,493 s each on 16 vCPUs (AMD EPYC).", "HSE06 single point without a core hole, in VASP, from a semilocal warm-up, 3 runs (156 to 158 atoms): 3,015 to 3,701 s each on 16 vCPUs (AMD EPYC).", "HSE06 single point with a core hole, in VASP, from a semilocal warm-up, 6 runs (156 to 158 atoms): 1,786 to 3,754 s each on 16 vCPUs (AMD EPYC, Intel Xeon).", "PBEsol single points without a core hole and with each, in VASP, from a semilocal warm-up, 4 runs (156 to 158 atoms): 486 to 1,237 s each on 16 vCPUs (AMD EPYC).", "PBEsol single point without a core hole, in VASP, from a semilocal warm-up (156 atoms): 181 s on 16 vCPUs (Intel Xeon)."]}